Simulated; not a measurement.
{"formula": "Fr2KScF6", "space_group": "Fm-3m", "property": "spin–orbit splittings at the band edges", "method": {"name": "r²SCAN with spin–orbit coupling", "program": "dft", "known_error": "In our tests on 11 semiconductors with no atom heavier than tellurium, r²SCAN's split-off energies were typically 5% under the measured ones (in Carrier and Wei, arXiv:cond-mat/0403409), while its gaps are usually too narrow, and its spin splittings have had only one test against measurement (Sakano et al., arXiv:1205.3005)."}, "notes": ["The bands, and so the gap, were made self-consistent with spin–orbit coupling, with no atom moved.", "The crystal has an inversion, which with time reversal keeps every level twofold, so no band's spins are split.", "Coordinates of k are in the reciprocal axes of the conventional cell.", "The remaining notes are on the crystal's structure and ground state.", "Nearly all the compounds of Fr from which the hull is built are copies of like elements' compounds, so a missing competing phase is likelier than usual.", "The gap of a halide in r²SCAN is typically 25 to 35% too narrow, by our tests.", "With spin–orbit coupling a gap in r²SCAN is usually too narrow, so it needn't be nearer the real one than the gap without."], "structure": {"cell": {"a": 9.265}, "sites": [["Fr", "8c", 0.25, 0.25, 0.25], ["K", "4a", 0, 0, 0], ["Sc", "4b", 0.5, 0.5, 0.5], ["F", "24e", 0.2813, 0, 0]], "relaxed_in": "r²SCAN", "starting_structure": "a guess, made by putting other elements into another crystal's structure, with its cell estimated from like compounds, by learned potentials and a fit to DFT's volumes"}, "values": {"r²SCAN_gap_without_the_coupling_eV": 7.49, "r²SCAN_gap_with_the_coupling_eV": 7.32, "valence_top_at": "near k = (0.21, 0.21, 0.21)", "conduction_bottom_at": "Γ", "valence_spin_splitting_meV": 0, "valence_spin_splitting_coefficient_α_eV_Å": 0, "conduction_spin_splitting_meV": 0, "conduction_spin_splitting_coefficient_α_eV_Å": 0}, "ground_state": {"method": "r²SCAN", "program": "dft", "energy_above_hull_meV_per_atom": 0, "magnetic_order": "none"}, "notes_on_the_results": {"notes": ["Without the coupling, neither edge is a threefold level that lies clear of the other bands, so no split-off energy is given."]}, "run_times": {"this_property": ["r²SCAN+SOC single point with band energies (10 atoms, 4×4×4 k-mesh, with a search for the band edges over many further k-points): 36 s on 16 vCPUs (Intel Xeon)."]}}